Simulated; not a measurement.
{"formula": "InIrSe3", "space_group": "C2/m", "property": "refractive index and optical absorption", "method": {"name": "r²SCAN by independent particles, moved to HSE06's gap, without excitons, local fields, phonons or spin–orbit coupling", "program": "dft", "known_error": "In our tests on 54 crystals with direct gaps over 1.2 eV, it missed the refractive index measured below the gap by 3% on average, while Abbe numbers were about a quarter too high, and absorption near the edge was often only half the measured."}, "notes": ["If p, d or f levels of Ir form a band edge, spin–orbit coupling mixes them, which can brighten a weak or forbidden transition, though not one that parity forbids.", "The onsets share the error of HSE06's gap. In our tests on nine compounds of Pd, Pt or Ir without moments, none an oxide, fluoride or chloride, HSE06 missed the measured gap by 0.3 eV on average, either way.", "Coordinates of k are in the reciprocal axes of the conventional cell."], "caution": "Some of these results are doubtful; see the notes after them.", "structure": {"cell": {"a": 6.688, "b": 11.527, "c": 6.547, "beta": 113.22}, "sites": [["In", "4i", 0.137, 0, 0.3041], ["Ir", "4g", 0, 0.331, 0], ["Se", "4i", 0.2828, 0, 0.7694], ["Se", "8j", 0.2136, 0.303, 0.7634]], "relaxed_in": "r²SCAN", "starting_structure": "a calculated one from the Alexandria database"}, "values": {"refractive_index_at_long_wavelengths": 3.4, "electronic_permittivity": 11.5, "refractive_index_at_589_nm": 4.44, "refractive_index_at_589_nm_by_polarisation": {"at 48° from c": 4.1, "at 24° from a": 4.42, "along b": 4.79}, "birefringence_at_long_wavelengths": 0.267, "birefringence_at_589_nm": 0.686, "abbe_number": null, "onset_of_direct_absorption_at_1_per_μm_eV": 1.66, "onset_above_band_gap_eV": 0.64, "onset_of_direct_absorption_at_10_per_μm_eV": 1.96, "direct_absorption_at_589_nm_per_μm": 21, "efficiency_of_an_ideal_solar_cell_0.5_μm_thick_by_direct_absorption_percent": 15.9}, "ground_state": {"method": "r²SCAN", "program": "dft", "energy_above_hull_meV_per_atom": 39, "magnetic_order": "none"}, "notes_on_the_results": {"notes": ["Every transition is moved up by 0.62 eV, which makes the least direct gap 1.57 eV, as in HSE06. The band gap in HSE06 is 1.02 eV, and without phonons nothing is absorbed between the two.", "The transition across r²SCAN's least direct gap, at the zone-boundary point k = (0, 1, 0.5), is forbidden or nearly so: its Kane energy 2|p|²/m is under 0.01 eV. The first transition at that point whose mean Kane energy is 1 eV or more lies 1.67 eV higher.", "The polarisations' onsets lie close together: their spread, from where one reaches 1 per μm to where all do, is 0.08 eV.", "Up to 9 eV, the mean ε₂, smoothed by 0.1 eV, has a peak of 14 at 3.3 eV.", "Light of 589 nm lies above the direct gap, so the index there is the real part of a complex one, which we haven't tested and which can change fast with the wavelength. The mean index doesn't rise from 656 nm to 486, where it is 4.27 and 3.84, so it has no Abbe number.", "Sunlight (AM1.5G) offers 46.9 mA/cm² above the band gap of 1.02 eV, of which a film 500 nm thick on a mirror, with no reflection at its front, absorbs 24.2 by direct transitions. With only the radiative loss of a perfect absorber with that gap, a film's efficiency would be 15.9%. With so indirect a gap a real film also absorbs with a phonon's help, as silicon does, and could be far more efficient.", "Spin–orbit coupling, which is left out, narrows the least direct gap by 0.09 eV, and may move the onsets by as much.", "The remaining notes are on the crystal's structure and ground state.", "At its size, the gap in r²SCAN is typically 20 to 40% too narrow, by our tests, and can be under half the real one."]}, "run_times": {"this_property": ["HSE06 single point with band energies (10 atoms, 4×4×4 k-mesh, bands at 5 k-points): 33 s on 16 vCPUs (AMD EPYC).", "HSE06 single point (10 atoms, 4×4×4 k-mesh): 22 s on 16 vCPUs (AMD EPYC).", "r²SCAN single point with independent-particle optics (10 atoms, 135 k-points, 132 bands, k·p interpolation between the k-points): 89 s on 4 vCPUs (AMD EPYC).", "r²SCAN single point with independent-particle optics (10 atoms, 135 k-points, 1 k-point for the optics, 26 empty bands): 29 s on 4 vCPUs (AMD EPYC).", "Together these used 23 vCPU-minutes."]}}